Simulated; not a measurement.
{"formula": "Pd3PtGe2", "space_group": "Ibam", "property": "orbital make-up of the electronic states", "method": {"name": "r²SCAN, with Löwdin's projections of the states", "program": "our DFT code", "known_error": "In our tests on 61 crystals, our DFT code and VASP agreed within 0.05 eV on a centre and 1 point on a share nine times in ten, but another choice of orbitals often changes a share by 10 to 60% of itself, and typically moves a centre by 0.1 eV, or by 0.3 for an early metal's d and 0.7 for a metal's p."}, "notes": ["Our DFT code projects the states on free atoms' orbitals, made orthogonal by Löwdin's method, and our own script averages over energy, so counts and shares are approximate.", "A shell's centre is the mean energy of the middle 80% of its filled states, over all its element's atoms, and its marks are the means around their 10% and 90% points. Its count includes its share of the bonds, so a formally empty shell has one too.", "Energies are from the Fermi level, and states are counted down to −12 eV, or −17 for Ge 4s and Ge 4p. A shell may have gaps between its marks, so its centre is a mean and needn't be a level. Weight in a distant band can pull a mark far out, and the centre too.", "Densities of states are of both spins, and are converged to about 5%, except beside narrow peaks and in dips. Those at the Fermi level are averaged over about 0.1 eV, so beside a steep edge they take in its tail.", "The rest of the states lies in shells that aren't named, such as most elements' outer s, or in no orbital, as between the atoms. Most metals' empty p shells aren't projected on, so their neighbours' counts and shares take in part of that weight.", "These states are calculated without spin–orbit coupling, which would split Pt 5d."], "values": {"filled_shells": {"Pd 4d": {"electrons_per_atom": 9.3, "centre_eV": -3.47, "lower_mark_eV": -5.7, "upper_mark_eV": -1.9}, "Pt 5d": {"electrons_per_atom": 9.0, "centre_eV": -4.34, "lower_mark_eV": -6.8, "upper_mark_eV": -2.0}, "Ge 4s": {"electrons_per_atom": 1.5, "centre_eV": -9.54, "lower_mark_eV": -11.2, "upper_mark_eV": -2.4}, "Ge 4p": {"electrons_per_atom": 2.7, "centre_eV": -4.64, "lower_mark_eV": -6.8, "upper_mark_eV": -1.3}}, "states_at_the_fermi_level_per_eV_per_atom": 0.18, "mean_states_per_eV_per_atom_in_ranges_from_the_fermi_level": {"−1.5 to 0 eV": 0.3, "−0.3 to 0 eV": 0.11, "0 to 0.3 eV": 0.22, "0 to 1.5 eV": 0.42}, "shares_at_the_fermi_level_percent": {"Pd 4d": 39, "Ge 4p": 32, "Ge 4s": 11, "Pt 5d": 9, "the rest": 10}, "states_at_the_fermi_level_per_eV_per_atom_of_its_element": {"Pd 4d": 0.14, "Pt 5d": 0.1, "Ge 4s": 0.057, "Ge 4p": 0.17}}, "structure": {"cell": {"a": 5.43, "b": 12.794, "c": 5.423}, "sites": [["Pd", "4a", 0, 0, 0.25], ["Pd", "8j", 0.2426, 0.1833, 0], ["Pt", "4b", 0.5, 0, 0.25], ["Ge", "8j", 0.2469, 0.3708, 0]], "relaxed_in": "r²SCAN", "starting_structure": "a calculated one from the Alexandria database"}, "ground_state": {"method": "r²SCAN", "program": "our DFT code", "energy_above_hull_meV_per_atom": 38, "magnetic_order": "none"}, "notes_on_the_results": {"notes": ["Within 1.5 eV of the Fermi level the density of states, per eV and atom and averaged over about 0.1 eV, is highest (0.58) at −1.40 eV. Within 1.5 eV of the Fermi level it is lowest (0.094) at −0.20 eV."]}, "run_times": {"this_property": ["Our DFT code, r²SCAN single point with density of states (12 atoms, 7×7×7 k-mesh, 13×13×13 k-mesh for the density of states): 30 s on 16 vCPUs (AMD EPYC)."]}}